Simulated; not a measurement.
{"formula": "YBiO3", "space_group": "R3c", "property": "band gap", "method": {"name": "HSE06, without phonons or spin–orbit coupling, but for the values that name the coupling", "program": "dft", "known_error": "In our tests on 56 compounds of Tl, Pb or Bi, HSE06 without spin–orbit coupling missed the measured gap by 0.5 eV on average, and was usually too wide."}, "notes": ["HSE06's band edges were sought on its k-mesh, at points where the ground state's bands lie at or near their edges, and where its own levels pointed to a narrower gap. So a place that symmetry doesn't fix is usually taken from those bands, and is only rough.", "The change that spin–orbit coupling makes to the gap is from HSE06 made self-consistent with it.", "In our tests on 16 gaps under 4 eV, HSE06 with the coupling was 0.2 eV narrower than measured on average, and it can be 1 eV narrower in an ionic crystal.", "Coordinates of k are in the reciprocal axes of the conventional cell."], "caution": "The crystal's structure or ground state is in some doubt; see the notes after the results.", "values": {"band_gap_eV": 4.3, "gap_type": "indirect", "valence_top_at": "zone-boundary point k = (0, 0, 1.5)", "conduction_bottom_at": "zone-boundary point k = (0, 0.5, 1)", "least_direct_gap_eV": 4.53, "least_direct_gap_at": "near k = (0.07, 0.47, 1)", "band_gap_with_spin_orbit_eV": 3.85, "least_direct_gap_with_spin_orbit_eV": 3.99}, "measured": ["Measured on YBiO3 (defective fluorite-type cubic, Fm-3m): smallest direct gap 3.6 eV (film, spectroscopic ellipsometry and optical transmission)."], "structure": {"cell": {"a": 6.054, "c": 15.024}, "sites": [["Y", "6a", 0, 0, 0], ["Bi", "6a", 0, 0, 0.2119], ["O", "18b", 0.0463, 0.2907, 0.1118]], "relaxed_in": "r²SCAN", "starting_structure": "a calculated one from the Materials Project"}, "ground_state": {"method": "r²SCAN", "program": "dft", "energy_above_hull_meV_per_atom": 65, "band_gap_eV": 3.59, "band_gap_with_spin_orbit_eV": 3.13, "magnetic_order": "none"}, "notes_on_the_results": {"notes": ["The remaining notes are on the crystal's structure and ground state.", "Another structure of this formula, one built by analogy in space group C2/c, lies 14 meV per atom below the crystal."]}, "run_times": {"this_property": ["HSE06 single point with band energies, 2 runs (10 atoms, 3×3×3 k-mesh): 14 s (bands at 4 k-points) and 20 s (bands at 5 k-points) on 16 vCPUs (AMD EPYC).", "HSE06+SOC single point with band energies (10 atoms, 3×3×3 k-mesh, bands at 5 k-points): 2.3 min on 16 vCPUs (Intel Xeon).", "Together these used 46 vCPU-minutes."]}}